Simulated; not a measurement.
{"formula": "La4ScTe7", "space_group": "Cm", "property": "electric field gradients and quadrupole couplings", "method": {"name": "r²SCAN+rVV10", "program": "dft", "known_error": "In our tests on 74 crystals, 83 quadrupole couplings of various elements lay typically 10% from the measured ones, and within 25% four times in five, though small ones can be far off."}, "notes": ["The gradients are for atoms at rest. Vzz is the tensor's principal value of largest size. A coupling is the size of eQVzz/h, for the isotope's tabulated quadrupole moment Q (Stone, IAEA, INDC(NDS)-0833, 2021). A site's number counts its element's sites in the structure's order.", "Spin–orbit coupling is left out, which can move the gradients at and beside Te. In our tests it moved some heavy elements' by next to nothing, and Bi's in Bi₂Se₃ by over half."], "caution": "Some of these results are doubtful; see the notes after them.", "values": {"sites": {"La1": {"Vzz_1e21_V_per_m2": -1.98, "asymmetry": 0.04, "isotope": "139La", "quadrupole_coupling_size_MHz": 9.87, "highest_NQR_line_MHz": 2.11}, "La2": {"Vzz_1e21_V_per_m2": -4.36, "asymmetry": 0.45, "isotope": "139La", "quadrupole_coupling_size_MHz": 21.7, "highest_NQR_line_MHz": 4.56}, "La3": {"Vzz_1e21_V_per_m2": -5.04, "asymmetry": 0.87, "isotope": "139La", "quadrupole_coupling_size_MHz": 25.1, "highest_NQR_line_MHz": 4.95}, "La4": {"Vzz_1e21_V_per_m2": 6.32, "asymmetry": 0.88, "isotope": "139La", "quadrupole_coupling_size_MHz": 31.5, "highest_NQR_line_MHz": 6.18}, "Sc": {"Vzz_1e21_V_per_m2": 0.17, "asymmetry": 0.57, "Vzz_axis": "along b", "isotope": "45Sc", "quadrupole_coupling_size_MHz": 0.91, "highest_NQR_line_MHz": 0.188}, "Te1": {"Vzz_1e21_V_per_m2": 7.23, "asymmetry": 0.22}, "Te2": {"Vzz_1e21_V_per_m2": -9.36, "asymmetry": 0.63}, "Te3": {"Vzz_1e21_V_per_m2": -2.6, "asymmetry": 0.43}, "Te4": {"Vzz_1e21_V_per_m2": 2.57, "asymmetry": 0.39}, "Te5": {"Vzz_1e21_V_per_m2": 4.58, "asymmetry": 0.42}, "Te6": {"Vzz_1e21_V_per_m2": 4.2, "asymmetry": 0.49}, "Te7": {"Vzz_1e21_V_per_m2": -5.85, "asymmetry": 0.87}}}, "structure": {"cell": {"a": 14.734, "b": 4.395, "c": 13.106, "beta": 104.93}, "sites": [["La", "2a", 0, 0, 0], ["La", "2a", 0.0993, 0, 0.4521], ["La", "2a", 0.3058, 0, 0.2199], ["La", "2a", 0.6996, 0, 0.8188], ["Sc", "2a", 0.8715, 0, 0.5799], ["Te", "2a", 0.0298, 0, 0.7682], ["Te", "2a", 0.2714, 0, 0.6625], ["Te", "2a", 0.3375, 0, 0.9653], ["Te", "2a", 0.4564, 0, 0.4891], ["Te", "2a", 0.6617, 0, 0.0655], ["Te", "2a", 0.728, 0, 0.3739], ["Te", "2a", 0.9646, 0, 0.2258]], "relaxed_in": "r²SCAN+rVV10", "starting_structure": "a guess, made by putting other elements into a known structure and scaling its cell"}, "ground_state": {"method": "r²SCAN+rVV10", "program": "dft", "energy_above_hull_meV_per_atom": 46, "magnetic_order": "none"}, "notes_on_the_results": {"notes": ["At Sc, a coarser mesh of k-points changes the gradient by 6%.", "At La1, La2, La3, La4, Te1, Te2, Te3, Te4, Te5, Te6 and Te7, a coarser mesh of k-points may change the gradient by up to a quarter, or by 0.04 × 10²¹ V/m² where it is small.", "Where the asymmetry is near 1, Vzz's sign and axis say little.", "The remaining notes are on the crystal's structure and ground state.", "The ground state's Fermi level lies about 0.8 eV above a gap of about 0.4 eV, with 1 electron between them for every 12 atoms."]}, "run_times": {"this_property": ["r²SCAN+rVV10 single point with electric field gradients, 2 runs (12 atoms): 31 s (225 k-points) and 65 s (540 k-points) on 16 vCPUs (AMD EPYC)."]}}